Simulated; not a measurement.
{"formula": "Cu3MnGa2Se6", "space_group": "Fdd2", "property": "orbital make-up of the electronic states", "method": {"name": "r²SCAN, with Löwdin's projections of the states", "program": "our DFT code", "known_error": "In our tests on 61 crystals, our DFT code and VASP agreed within 0.05 eV on a centre and 1 point on a share nine times in ten, but another choice of orbitals often changes a share by 10 to 60% of itself, and typically moves a centre by 0.1 eV, or by 0.3 for an early metal's d and 0.7 for a metal's p."}, "notes": ["Our DFT code projects the states on free atoms' orbitals, made orthogonal by Löwdin's method, and our own script averages over energy, so counts and shares are approximate.", "A shell's centre is the mean energy of the middle 80% of its filled states, over all its element's atoms, and its marks are the means around their 10% and 90% points. Its count includes its share of the bonds, so a formally empty shell has one too.", "Energies are from the Fermi level, and states are counted down to −12 eV, or −17 for Ga 4s, Ga 4p and Se 4p. A shell may have gaps between its marks, so its centre is a mean and needn't be a level. Weight in a distant band can pull a mark far out, and the centre too.", "Densities of states are of both spins, and are converged to about 5%, except beside narrow peaks and in dips. Those at the Fermi level are averaged over about 0.1 eV, so beside a steep edge they take in its tail.", "The rest of the states lies in shells that aren't named, such as most elements' outer s, or in no orbital, as between the atoms. Most metals' empty p shells aren't projected on, so their neighbours' counts and shares take in part of that weight.", "These states are calculated without spin–orbit coupling, which would split Se 4p.", "The remaining notes are on the crystal's structure and ground state.", "Without a U, r²SCAN can turn an insulating sulfide or selenide with moments into a metal, as r²SCAN did GaV₄S₈ in our tests, though most such metals had no gap in HSE06 either.", "r²SCAN can give a metal moments that are too large, or that the real one lacks, and can choose the wrong order."], "values": {"filled_shells": {"Cu 3d": {"electrons_per_atom": 9.7, "centre_eV": -1.93, "lower_mark_eV": -3.5, "upper_mark_eV": -0.7}, "Mn 3d": {"electrons_per_atom": 5.3, "centre_eV": -3.09, "lower_mark_eV": -4.4, "upper_mark_eV": -1.3}, "Ga 4s": {"electrons_per_atom": 1.1, "centre_eV": -7.66, "lower_mark_eV": -14.0, "upper_mark_eV": -3.9}, "Ga 4p": {"electrons_per_atom": 1.7, "centre_eV": null, "lower_mark_eV": null, "upper_mark_eV": -1.7}, "Se 4p": {"electrons_per_atom": 4.7, "centre_eV": -3.42, "lower_mark_eV": -5.7, "upper_mark_eV": -0.8}}, "states_at_the_fermi_level_per_eV_per_atom": 0.25, "mean_states_per_eV_per_atom_in_ranges_from_the_fermi_level": {"−1.5 to 0 eV": 0.91, "−0.3 to 0 eV": 0.42, "0 to 0.3 eV": 0.2, "0 to 1.5 eV": 0.056}, "shares_at_the_fermi_level_percent": {"Se 4p": 52, "Cu 3d": 36, "Mn 3d": 6, "Ga 4p": 2, "the rest": 4}, "states_at_the_fermi_level_per_eV_per_atom_of_its_element": {"Cu 3d": 0.36, "Mn 3d": 0.18, "Ga 4s": 0.006, "Ga 4p": 0.023, "Se 4p": 0.26}}, "structure": {"cell": {"a": 7.912, "b": 23.808, "c": 11.204}, "sites": [["Cu", "8a", 0, 0, 0], ["Cu", "16b", 0.0024, 0.168, 0.4978], ["Mn", "8a", 0, 0, 0.4983], ["Ga", "16b", 0.0054, 0.3343, 0.4984], ["Se", "16b", 0.0008, 0.0821, 0.8719], ["Se", "16b", 0.0037, 0.4136, 0.8732], ["Se", "16b", 0.0064, 0.2506, 0.3766]], "relaxed_in": "r²SCAN", "starting_structure": "a calculated one from the Materials Project"}, "ground_state": {"method": "r²SCAN", "program": "our DFT code", "energy_above_hull_meV_per_atom": 5, "magnetic_order": "ferromagnetic"}, "notes_on_the_results": {"notes": ["Part of Ga 4p lies far down, among the s bands, which pull its lower mark down to −13.6 eV, and can pull its centre too, which comes out at −6.23 eV, so neither is given as a value.", "Within 1.5 eV of the Fermi level the density of states, per eV and atom and averaged over about 0.1 eV, is highest (1.36) at −1.45 eV. It stays above half of that from −2.23 to −0.28 eV, which reaches beyond those 1.5 eV. Unaveraged, it is under 0.002, as in a gap or a very light band, from about +0.62 to +1.37 eV.", "The remaining notes are on the crystal's structure and ground state.", "The ground state's Fermi level lies about 0.6 eV below a gap of about 0.6 eV, with 2 holes between them for every 24 atoms."]}, "run_times": {"this_property": ["Our DFT code, r²SCAN single point with density of states (24 atoms, 6×6×6 k-mesh, 11×11×11 k-mesh for the density of states, spin-polarised): 21 min on 16 vCPUs (Intel Xeon)."]}}